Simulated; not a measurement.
{"series": "Permittivity and gap: a (hkl) superlattice of rock-salt MgO and CaO, with 1 and 1 planes of cations in turn, stress-free", "what_changes": "the layers' plane", "about": "These values are gathered from the members' own records, and the series may have further members that aren't given here. A pair of members is compared in the methods that have both. The methods disagree on it if two put it in opposite orders, each by more than any stated margin, and it's otherwise too close to tell if one is within that margin. Signs are counted likewise. A percentage is null where the mean size is within the margin. Agreement between methods doesn't show that they're right.", "quantities": [{"quantity": "1000 over the static permittivity normal to the layers", "methods_and_checks": ["DFT in VASP at 0 K, in small ordered cells, from structures that the learned potential PET-MAD proposed. Each functional has its own relaxations. Of the checks against measurements that bear on such cells, r²SCAN+rVV10 passed 2 and missed none, as the members' records say. None was of a superlattice. Measured films of about Mg₁₃Be₃O₁₆ have a permittivity of 18 (Lee and others), nearly twice MgO's, which this method misses: r²SCAN+rVV10 gives about 9.6, against MgO's 9.5."], "members": [{"member": "(001)", "r²SCAN+rVV10": 19.5, "PBEsol": 22.7, "LDA": 27.4}, {"member": "(110)", "r²SCAN+rVV10": 27.2, "PBEsol": 29.3, "LDA": 34.4}, {"member": "(111)", "r²SCAN+rVV10": 79.9, "PBEsol": 74.3, "LDA": 78.7}], "agreement": {"margin": 0.7, "all methods": {"on_each_member's_sign": {"agree": 3, "disagree": 0}, "on_each_pair's_order": {"agree": 3, "disagree": 0}}, "PBEsol against r²SCAN+rVV10": {"on_each_member's_sign": {"agree": 3, "disagree": 0}, "on_each_pair's_order": {"agree": 3, "disagree": 0}, "mean_difference": -0.1, "mean_absolute_difference_as_percent_of_the_mean_size": 8.6, "mean_absolute_difference_in_changes_between_members_as_percent_of_their_mean_size": 14.6}, "LDA against r²SCAN+rVV10": {"on_each_member's_sign": {"agree": 3, "disagree": 0}, "on_each_pair's_order": {"agree": 3, "disagree": 0}, "mean_difference": 4.63, "mean_absolute_difference_as_percent_of_the_mean_size": 12.9, "mean_absolute_difference_in_changes_between_members_as_percent_of_their_mean_size": 15.1}}}, {"quantity": "1000 over the mean static permittivity", "methods_and_checks": ["DFT in VASP at 0 K, in small ordered cells, from structures that the learned potential PET-MAD proposed. Each functional has its own relaxations. Of the checks against measurements that bear on such cells, r²SCAN+rVV10 passed 2 and missed none, as the members' records say. None was of a superlattice. Measured films of about Mg₁₃Be₃O₁₆ have a permittivity of 18 (Lee and others), nearly twice MgO's, which this method misses: r²SCAN+rVV10 gives about 9.6, against MgO's 9.5."], "members": [{"member": "(001)", "r²SCAN+rVV10": 24.0, "PBEsol": 26.7, "LDA": 31.7}, {"member": "(110)", "r²SCAN+rVV10": 24.0, "PBEsol": 26.7, "LDA": 31.7}, {"member": "(111)", "r²SCAN+rVV10": 79.0, "PBEsol": 74.0, "LDA": 78.8}], "agreement": {"margin": 0.7, "all methods": {"on_each_member's_sign": {"agree": 3, "disagree": 0}, "on_each_pair's_order": {"agree": 2, "disagree": 0, "too_close_to_tell": 1}}, "PBEsol against r²SCAN+rVV10": {"on_each_member's_sign": {"agree": 3, "disagree": 0}, "on_each_pair's_order": {"agree": 2, "disagree": 0, "too_close_to_tell": 1}, "mean_difference": 0.133, "mean_absolute_difference_as_percent_of_the_mean_size": 8.2, "mean_absolute_difference_in_changes_between_members_as_percent_of_their_mean_size": 14.0}, "LDA against r²SCAN+rVV10": {"on_each_member's_sign": {"agree": 3, "disagree": 0}, "on_each_pair's_order": {"agree": 2, "disagree": 0, "too_close_to_tell": 1}, "mean_difference": 5.07, "mean_absolute_difference_as_percent_of_the_mean_size": 12.3, "mean_absolute_difference_in_changes_between_members_as_percent_of_their_mean_size": 14.4}}}, {"quantity": "the permittivity between fields of ±1 MV/cm normal to the layers", "methods_and_checks": ["DFT in VASP at 0 K, in small ordered cells, from structures that the learned potential PET-MAD proposed. Each functional has its own relaxations. For such cells it has no check against measurements."], "members": [{"member": "(001)", "r²SCAN+rVV10": 46.6, "PBEsol": 41.7, "LDA": 35.5}, {"member": "(110)", "r²SCAN+rVV10": 36.8, "PBEsol": 34.2, "LDA": 29.0}, {"member": "(111)", "r²SCAN+rVV10": 12.5, "PBEsol": 13.5, "LDA": 12.7}], "agreement": {"margin": 1.1, "all methods": {"on_each_member's_sign": {"agree": 3, "disagree": 0}, "on_each_pair's_order": {"agree": 3, "disagree": 0}}, "PBEsol against r²SCAN+rVV10": {"on_each_member's_sign": {"agree": 3, "disagree": 0}, "on_each_pair's_order": {"agree": 3, "disagree": 0}, "mean_difference": -2.17, "mean_absolute_difference_as_percent_of_the_mean_size": 8.9, "mean_absolute_difference_in_changes_between_members_as_percent_of_their_mean_size": 17.3}, "LDA against r²SCAN+rVV10": {"on_each_member's_sign": {"agree": 3, "disagree": 0}, "on_each_pair's_order": {"agree": 3, "disagree": 0}, "mean_difference": -6.23, "mean_absolute_difference_as_percent_of_the_mean_size": 19.9, "mean_absolute_difference_in_changes_between_members_as_percent_of_their_mean_size": 33.1}}}, {"quantity": "the gap, in eV", "methods_and_checks": ["DFT in VASP at 0 K, in small ordered cells, from structures that the learned potential PET-MAD proposed. Each functional has its own relaxations, but for the hybrids and any G₀W₀, which are on the r²SCAN+rVV10 structures. Of the checks against measurements that bear on such cells, HSE06 passed 1 and missed none, as the members' records say. None was of a superlattice."], "members": [{"member": "(001)", "r²SCAN+rVV10": 4.11, "PBEsol": 3.28, "LDA": 3.53, "HSE06": 4.99, "dielectric-dependent hybrid": 5.93}, {"member": "(110)", "r²SCAN+rVV10": 4.11, "PBEsol": 3.28, "LDA": 3.53, "HSE06": 4.99, "dielectric-dependent hybrid": 5.93, "G₀W₀": 5.68}, {"member": "(111)", "r²SCAN+rVV10": 4.96, "PBEsol": 4.35, "LDA": 4.25, "HSE06": 6.16, "dielectric-dependent hybrid": 7.14}], "agreement": {"margin": 0.02, "all methods": {"on_each_member's_sign": {"agree": 3, "disagree": 0}, "on_each_pair's_order": {"agree": 2, "disagree": 0, "too_close_to_tell": 1}}, "PBEsol against r²SCAN+rVV10": {"on_each_member's_sign": {"agree": 3, "disagree": 0}, "on_each_pair's_order": {"agree": 2, "disagree": 0, "too_close_to_tell": 1}, "mean_difference": -0.757, "mean_absolute_difference_as_percent_of_the_mean_size": 17.2, "mean_absolute_difference_in_changes_between_members_as_percent_of_their_mean_size": 25.9}, "LDA against r²SCAN+rVV10": {"on_each_member's_sign": {"agree": 3, "disagree": 0}, "on_each_pair's_order": {"agree": 2, "disagree": 0, "too_close_to_tell": 1}, "mean_difference": -0.623, "mean_absolute_difference_as_percent_of_the_mean_size": 14.2, "mean_absolute_difference_in_changes_between_members_as_percent_of_their_mean_size": 15.3}, "HSE06 against r²SCAN+rVV10": {"on_each_member's_sign": {"agree": 3, "disagree": 0}, "on_each_pair's_order": {"agree": 2, "disagree": 0, "too_close_to_tell": 1}, "mean_difference": 0.987, "mean_absolute_difference_as_percent_of_the_mean_size": 22.5, "mean_absolute_difference_in_changes_between_members_as_percent_of_their_mean_size": 37.6}, "dielectric-dependent hybrid against r²SCAN+rVV10": {"on_each_member's_sign": {"agree": 3, "disagree": 0}, "on_each_pair's_order": {"agree": 2, "disagree": 0, "too_close_to_tell": 1}, "mean_difference": 1.94, "mean_absolute_difference_as_percent_of_the_mean_size": 44.2, "mean_absolute_difference_in_changes_between_members_as_percent_of_their_mean_size": 42.4}}}]}